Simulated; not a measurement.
{"material": "amorphous SnO₂", "defect": "holes trapped by the film itself, singly and as a closed-shell pair", "method": "These results are calculated by density functional theory, in the hybrid HSE06 unless a key names another functional. The film is modelled by 6 periodic cells, with no surface, which were chosen from 8 for a low energy and a wide gap. First the learned potential PET-MAD-S 1.6 quenched them from the melt at about 60 K/ps, with springs to keep hot anions from pairing. r²SCAN then aged each by keeping whichever of over 100 local disturbances lowered it, and r²SCAN+rVV10 relaxed it to zero stress. Plain r²SCAN then relaxed its atoms once more. Each site is one cell, with the deepest trap that was found in it at each charge. A pair can lie elsewhere than a single carrier, or switch several bonds, so U needn't be one trap's. Our plane-wave PAW DFT code relaxed each charge at fixed volume and spin, first in r²SCAN (500 eV) from distorted starts and from the neighbouring charges' structures, and then in HSE06 (450 eV) from the best of those, at the k-point (¼, ¼, ¼), with Γ too for the band edges. Spin–orbit coupling and zero-point motion are left out. Charged cells have Kumagai and Oba's correction, and vertical levels that of Gake et al., both in our own code, with the film's dielectric constants from perturbation theory in r²SCAN, at Γ in one to three of its cells.", "known_error": "In our tests, mostly on vacancies, H and main-group guests in oxides and nitrides, a site's thermodynamic level in HSE06 moved by 0.05 eV in VASP at the same structures (root mean square), by 0.2 in a cell four times as large, and by 0.2 with 60% more starts, which moved a mean of six sites by 0.1. Most hardly moved, and a few by 1 eV or more. Those starts moved HSE06's vertical levels by 0.4 eV, and formation energies in both HSE06 and r²SCAN by 0.2, apart from two sites in Si₃N₄. Where we compared them, HSE06's gaps of such cells lay from about 1.5 eV under measured ones (SiO₂ and AlN) to about 1 over (Nb₂O₅), so whether a level near an edge is in a real film's gap isn't settled.", "check_against_measurements": "In HSE06, eleven vertical levels in amorphous oxides were 0.9 eV from measured absorption, photoemission and detrapping energies (root mean square), which misses our bar of 0.6, though an absorption also has the attraction that these leave out. The error in a change was 1.2 eV, against 2.1 for predicting none. HSE06's thermodynamic levels in two silicate glasses failed against redox potentials in melts: under 80% of pairs were in order, and changes were worse than predicting none. A melt compensates each charge and these cells don't, and the errors follow the defect's charge, by about 1 eV for each unit.", "definitions": "A level is the Fermi level at which two relaxed charges are equal in energy, whatever barrier lies between them. A vertical level keeps the atoms of its first charge, and has no attraction between electron and hole. Each method's edges are its own highest filled and lowest empty levels of the same cell with nothing added. They can be tail states, and they and the film's own traps can lie on the miscoordinated atoms that a fast quench leaves. U is the level at which a charge gains an electron less that at which it loses one. A carrier counts as spread if under about half of it lies in a sphere of 15 atoms' volume. So small a cell can't hold a shallow, hydrogen-like state. A state with no unpaired electron is spin-restricted. Each method has its own state of each charge, which is the lowest that it found, except that one with a spread carrier has to be 0.7 eV lower to count. Charges that weren't tried can be lower, as the film itself can trap further carriers. A bond is any contact within 0.45 Å of the covalent radii's sum that no third atom bridges at over 80°. An atom's spin or share is that in its Voronoi cell.", "charges_tried": ["+2", "+1", "0"], "site": "3 of 6", "the_host_cells_atoms_by_number_of_bonds_in_r2scan": {"O": {"2": 6, "3": 63, "4": 1}, "Sn": {"5": 7, "6": 26, "7": 2}}, "structure_before_relaxing_made_from_the_r2scan_host": {"lattice_angstrom": [[11.055, -0.029, 0.294], [-0.033, 10.935, 0.009], [0.3, 0.011, 10.992]], "positions_angstrom": {"O1": [2.7, 7.37, 2.91], "O2": [2.78, 3.49, 9.49], "O3": [1.18, 5.95, 7.77], "O4": [7.9, 0.56, 2.01], "O5": [6.84, 5.52, 5.98], "O6": [4.8, 1.74, 8.73], "O7": [2.61, 1.46, 0.22], "O8": [8.23, 10.65, 9.56], "O9": [5.56, 3.01, 2.91], "O10": [2.59, 2.99, 2.46], "O11": [0.61, 1.98, 4.52], "O12": [7.83, 2.96, 0.97], "O13": [1.97, 9.09, 0.44], "O14": [7.21, 7.08, 8.13], "O15": [4.06, 9.74, 4.47], "O16": [9.7, 3.33, 2.94], "O17": [9.35, 5.8, 1.51], "O18": [0.13, 1.37, 2.03], "O19": [7.12, 10.46, 4.66], "O20": [9.08, 8.6, 1.82], "O21": [4.28, 8.81, 1.6], "O22": [10.06, 2.0, 10.49], "O23": [0.79, 4.03, 0.92], "O24": [5.97, 6.22, 0.98], "O25": [1.01, 0.75, 8.56], "O26": [7.3, 2.16, 9.53], "O27": [8.16, 2.06, 5.32], "O28": [6.03, 9.34, 8.86], "O29": [4.52, 7.63, 10.32], "O30": [3.42, 7.42, 5.32], "O31": [0.66, 7.01, 1.48], "O32": [7.35, 5.45, 2.99], "O33": [8.42, 9.14, 6.77], "O34": [9.36, 4.67, 5.61], "O35": [11.0, 7.51, 10.44], "O36": [6.04, 3.33, 7.26], "O37": [6.68, 8.38, 2.82], "O38": [2.47, 0.24, 2.85], "O39": [9.8, 6.7, 7.44], "O40": [1.32, 10.71, 5.54], "O41": [7.27, 4.78, 9.84], "O42": [4.96, 6.11, 3.9], "O43": [10.12, 9.22, 8.73], "O44": [9.99, 0.81, 7.36], "O45": [6.08, 8.06, 5.68], "O46": [10.35, 4.78, 9.79], "O47": [9.61, 10.64, 4.34], "O48": [6.77, 0.32, 7.13], "O49": [5.82, 0.34, 11.05], "O50": [1.97, 8.74, 7.93], "O51": [0.37, 9.19, 2.78], "O52": [0.8, 8.02, 5.4], "O53": [0.29, 5.29, 3.59], "O54": [10.34, 10.58, 0.36], "O55": [3.63, 10.47, 9.78], "O56": [4.91, 3.15, 0.35], "O57": [4.92, 1.18, 5.28], "O58": [8.94, 3.64, 7.96], "O59": [3.32, 3.18, 4.81], "O60": [4.87, 0.6, 2.34], "O61": [3.58, 5.29, 1.36], "O62": [2.79, 1.67, 7.18], "O63": [4.0, 9.92, 7.06], "O64": [9.13, 7.14, 4.39], "O65": [0.76, 3.43, 7.0], "O66": [2.23, 6.09, 10.35], "O67": [4.82, 5.15, 9.44], "O68": [7.8, 7.72, 10.59], "O69": [3.83, 4.72, 6.84], "O70": [4.14, 7.02, 7.84], "Sn71": [6.36, 0.38, 9.14], "Sn72": [0.6, 0.09, 3.59], "Sn73": [5.4, 4.9, 2.38], "Sn74": [7.77, 3.66, 6.32], "Sn75": [5.52, 10.23, 5.81], "Sn76": [8.55, 0.24, 6.04], "Sn77": [9.24, 5.21, 3.61], "Sn78": [0.81, 7.29, 3.57], "Sn79": [3.79, 1.7, 3.6], "Sn80": [10.53, 4.81, 7.51], "Sn81": [4.91, 6.32, 6.04], "Sn82": [0.67, 3.3, 2.94], "Sn83": [11.03, 5.66, 0.33], "Sn84": [9.44, 1.77, 1.52], "Sn85": [8.13, 9.8, 3.11], "Sn86": [8.03, 7.24, 6.11], "Sn87": [2.89, 7.26, 0.87], "Sn88": [6.24, 6.55, 9.92], "Sn89": [2.47, 9.07, 5.92], "Sn90": [3.48, 10.6, 0.98], "Sn91": [10.24, 0.2, 9.46], "Sn92": [7.72, 7.06, 1.58], "Sn93": [4.29, 2.73, 6.44], "Sn94": [2.8, 3.56, 0.54], "Sn95": [4.01, 8.82, 8.76], "Sn96": [5.76, 3.44, 9.37], "Sn97": [8.09, 8.77, 8.82], "Sn98": [11.02, 8.85, 1.03], "Sn99": [0.84, 1.53, 6.55], "Sn100": [8.79, 3.51, 10.0], "Sn101": [0.28, 7.73, 8.12], "Sn102": [2.98, 5.4, 8.56], "Sn103": [2.83, 1.33, 9.2], "Sn104": [4.58, 8.09, 3.49], "Sn105": [6.19, 1.75, 1.34]}}, "gap_in_hse06_ev": 2.38, "gap_in_r2scan_ev": 1.26, "levels": [{"charges": "+2/+1", "above_valence_edge_in_hse06_ev": 2.04, "below_conduction_edge_in_hse06_ev": 0.34, "above_valence_edge_in_r2scan_ev": 0.98}, {"charges": "+1/0", "above_valence_edge_in_hse06_ev": 1.13, "below_conduction_edge_in_hse06_ev": 1.25, "above_valence_edge_in_r2scan_ev": 0.38}, {"charges": "+2/0", "above_valence_edge_in_hse06_ev": 1.59, "below_conduction_edge_in_hse06_ev": 0.79, "above_valence_edge_in_r2scan_ev": 0.68}], "vertical_levels": [{"from_charge": "+1", "to_charge": "0", "above_valence_edge_in_hse06_ev": 2.94, "below_conduction_edge_in_hse06_ev": -0.56, "notes_on_hse06": ["Here it lies within the conduction band."]}], "u_by_charge_in_hse06_ev": {"+1": -0.91}, "states_in_hse06": [{"charge": "+2", "unpaired_electrons": 0, "carriers": "bound", "lowest_of_the_charges_tried_at_fermi_levels": "below 1.59 eV", "correction_included_in_hse06_ev": 0.43, "new_bonds_between_anions": ["O1–O30 at 1.44 Å"], "trapped_pairs": [{"what": "two holes, in a new bond", "mainly_on": [{"atom": "O1", "bonds": "O at 1.44, Sn at 2.08 Å"}, {"atom": "O30", "bonds": "O at 1.44, Sn at 2.11, Sn at 2.18 Å"}]}], "other_minima": [{"uncorrected_energy_over_this_in_hse06_ev": 0.34, "unpaired_electrons": 0}], "unpaired_electrons_tried_in_either_method": [0], "starts": {"HSE06": 2, "r²SCAN": 12}, "largest_force_ev_per_angstrom": 0.041, "relaxed_positions_of_atoms_that_moved_over_0.15_angstrom": {"O1": [2.53, 7.26, 4.02], "O15": [3.94, 9.6, 4.54], "O21": [4.04, 8.6, 1.83], "O30": [2.97, 7.18, 5.39], "O31": [0.93, 7.01, 1.62], "O32": [7.37, 5.61, 3.01], "O33": [8.37, 8.94, 6.69], "O34": [9.12, 4.88, 5.61], "O37": [6.76, 8.48, 2.68], "O39": [9.82, 6.57, 7.57], "O45": [5.81, 8.09, 5.48], "O46": [10.36, 4.7, 9.92], "O52": [0.62, 8.11, 5.8], "O59": [3.47, 3.26, 4.75], "O64": [9.4, 7.14, 4.41], "O70": [4.05, 7.08, 7.72], "Sn78": [0.46, 7.33, 3.89], "Sn80": [10.6, 4.74, 7.84], "Sn86": [8.28, 6.95, 6.21], "Sn104": [4.93, 8.19, 3.54]}}, {"charge": "+1", "unpaired_electrons": 1, "carriers": "bound", "correction_included_in_hse06_ev": 0.11, "atoms_with_most_spin": [{"atom": "O30", "spin": 0.68, "bonds": "Sn at 2.02, Sn at 2.08 Å"}, {"atom": "O70", "spin": 0.3, "bonds": "Sn at 2.05, Sn at 2.14, Sn at 2.15 Å"}], "other_minima": [{"uncorrected_energy_over_this_in_hse06_ev": 0.3, "unpaired_electrons": 1}, {"uncorrected_energy_over_this_in_hse06_ev": 0.37, "unpaired_electrons": 1}, {"uncorrected_energy_over_this_in_hse06_ev": 0.51, "unpaired_electrons": 1}, {"uncorrected_energy_over_this_in_hse06_ev": 0.57, "unpaired_electrons": 1}], "unpaired_electrons_tried_in_either_method": [1], "starts": {"HSE06": 6, "r²SCAN": 7}, "largest_force_ev_per_angstrom": 0.016, "relaxed_positions_of_atoms_that_moved_over_0.15_angstrom": {"O15": [4.05, 9.45, 4.54], "O30": [3.19, 7.14, 5.79], "O57": [4.81, 1.04, 5.27], "O59": [3.6, 3.27, 4.75], "Sn104": [4.74, 8.14, 3.27]}}, {"charge": "0", "unpaired_electrons": 0, "lowest_of_the_charges_tried_at_fermi_levels": "above 1.59 eV", "unpaired_electrons_tried_in_either_method": [0], "starts": {"HSE06": 2, "r²SCAN": 3}, "largest_force_ev_per_angstrom": 0.008}]}